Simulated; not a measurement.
{"formula": "SrCd2Sb2", "space_group": "P-3m1", "property": "relaxed structure and ground state", "method": {"name": "RPBE", "program": "dft", "in_general": "The crystal is relaxed with density functional theory in a plane-wave PAW code, using RPBE, a GGA functional, with spin. DFT starts from a learned potential's guess (PET-MAD or PET-OMat) where that lies near the starting structure, and from the starting structure too where the guess goes far. A few collinear magnetic orders are tried wherever a moment survives, and the relaxation keeps the starting symmetry unless such an order lowers it. All this is at 0 K, for perfectly ordered crystals, without zero-point energy, spin–orbit coupling, a Hubbard U or long-range dispersion forces."}, "values": {"volume_Å3_per_atom": 32.79, "density_g_per_cm3": 5.63, "formation_energy_eV_per_atom": -0.525, "band_gap_eV": 0.0, "magnetic_order": "none"}, "structure": {"cell": {"a": 4.856, "c": 8.027}, "sites": [["Sr", "1a", 0, 0, 0], ["Cd", "2d", "1/3", "2/3", 0.3675], ["Sb", "2d", "1/3", "2/3", 0.7487]], "relaxed_in": "RPBE", "starting_structure": "a measured one from the Crystallography Open Database", "before_relaxation": {"space_group": "P-3m1", "cell": {"a": 4.709, "c": 7.822}, "sites": [["Sr", "1a", 0, 0, 0], ["Cd", "2d", "1/3", "2/3", 0.3692], ["Sb", "2d", "1/3", "2/3", 0.7492]]}}, "measured": ["Measured at an unlisted temperature: a = 4.709 Å and c = 7.822 Å (Zeitschrift für Naturforschung B 33, 382, 1978; COD 7221362). The relaxed volume is 9.1% larger. In the measured cell, the relaxed fractional coordinates put every atom within 0.02 Å of its measured place."], "notes_on_the_results": {"notes": ["Relaxed SrCd₂Sb₂: space group P-3m1, 5 atoms in the primitive cell, 32.79 Å³ per atom, 5.63 g/cm³", "Neighbours: Sr has 6 Sb at 3.45 Å and 6 Cd at 4.07 Å. Cd has 4 Sb (3 at 2.96 and 1 at 3.06 Å), 3 Cd at 3.52 Å and 3 Sr at 4.07 Å. Sb has 4 Cd (3 at 2.96 and 1 at 3.06 Å) and 3 Sr at 3.45 Å.", "Formation energy: −0.525 eV per atom, from fcc Sr (space group Fm-3m, ferromagnetic in RPBE, unlike the real metal), hcp Cd (space group P6_3/mmc) and rhombohedral Sb (space group R-3m).", "Magnetism: no moments. No lower state came from starting with parallel spins.", "Band gap (RPBE): none, as the valence and conduction bands overlap, by at least 0.06 eV. The density of states at the Fermi level, averaged over about 0.1 eV, is under 0.02 per eV per atom."]}, "run_times": {"this_calculation": ["RPBE single point, 5 runs (5 atoms): from 7 s (243 k-points, light settings) to 13 s (600 k-points) on 4 vCPUs (Intel Xeon), summing to 48 s.", "RPBE relaxation (5 atoms, 288 k-points, 5 steps): 13 s on 4 vCPUs (Intel Xeon).", "RPBE single point with band energies, 3 runs (5 atoms, 320 k-points): from 8 s (bands at 9 k-points) to 18 s (bands at 161 k-points) on 4 vCPUs (Intel Xeon), summing to 35 s.", "RPBE single point with band energies (5 atoms, 320 k-points, bands at 542 k-points): 8 s on 16 vCPUs (AMD EPYC).", "Together these used 8.5 vCPU-minutes."]}}